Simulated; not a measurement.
{"formula": "Ca6Bi2AsP", "space_group": "P2_1/c", "property": "point defect", "of": {"defect": "C on As's site"}, "method": {"name": "r²SCAN+rVV10 supercell at one k-point, searched from several starting structures in PBEsol, corrected for its size, and set against HSE06's band edges", "program": "VASP 6.6.1, with our DFT code for the band edges and the permittivity, and pydefect 0.10.1 for the correction", "known_error": "Twenty-four acceptors' levels were 0.26 eV from measured ones on average, and mostly too deep; formation energies were 0.5 eV off for Schottky and Frenkel pairs, nearly all in halides, and a like calculation of neutral oxygen vacancies was 0.8 eV off."}, "notes": ["Charges from +1 to −1 were calculated, in a supercell of 60 atoms whose images lie 10.9 Å apart. There, at one mean-value k-point, away from Γ, VASP relaxed nine defect structures with PBEsol, and then, with r²SCAN+rVV10, the best at each charge that the defect held. A relaxation stops, often at its first step in the second functional, once it is predicted to gain under 4 meV more in the first or 8 meV in the second, and that gain is counted. One that runs out of steps may have up to 50 meV left. The size correction (after Kumagai and Oba) uses a static permittivity of 17 to 25 by axis.", "The remaining notes are on the crystal's structure and ground state.", "Without spin–orbit coupling, the gap in r²SCAN+rVV10 of a compound of Pb, Bi or Po can be far wider than the real one, as it is in PbTe and Bi₂Te₃.", "With spin–orbit coupling a gap in r²SCAN+rVV10 is usually too narrow, so it needn't be nearer the real one than the gap without."], "caution": "Some of these results are doubtful; see the notes after them.", "values": {"host_band_gap_eV": 1.37, "stable_charges": [1, 0, -1], "transition_levels": [{"charges": "+1/0", "above_valence_band_eV": 0.06, "below_conduction_band_eV": 1.31}, {"charges": "0/-1", "above_valence_band_eV": 0.63, "below_conduction_band_eV": 0.74}], "formation_energy_with_fermi_level_at_valence_band_top_eV": {"+1": 2.49, "0": 2.55, "-1": 3.18}, "formation_energy_with_fermi_level_in_mid_gap_eV": 2.5, "growth_for_these_energies": {"favours_the_defect": "most", "chemical_potentials_from_elements_at_0_K_eV": {"C": -0.03, "As": -1.76}, "in_equilibrium_with": ["the phases into which the crystal would decompose, in its place", "solid Ca₃As₂ from our own calculations", "solid Ca₃BiP from OQMD", "solid Ca₃BiAs from Alexandria", "solid Ca₅Bi₂As (structure by analogy)", "solid Ca₂C₆P from our own calculations"]}, "unpaired_electrons": {"+1": 2, "0": 1, "-1": 0}, "capture_of_a_carrier": {"charge_before": 0, "captures": "electron", "zero_phonon_line_eV": 0.74, "relaxation_energy_eV": 0.31, "mean_phonon_energy_meV": 24, "huang_rhys_factor": 12.9, "classical_barrier_to_nonradiative_capture_eV": 0.14, "emission_peak_if_radiative_eV": 0.42, "emission_width_at_300_K_eV": 0.31}}, "structure": {"cell": {"a": 7.514, "b": 7.875, "c": 13.065, "beta": 125.12}, "sites": [["Ca", "4e", 0.1447, 0.0444, 0.2525], ["Ca", "4e", 0.2504, 0.6944, 0.054], ["Ca", "4e", 0.3635, 0.1993, 0.0547], ["Bi", "4e", 0.2678, 0.0653, 0.7499], ["As", "2a", 0, 0, 0], ["P", "2d", 0.5, 0, 0.5]], "relaxed_in": "r²SCAN+rVV10", "starting_structure": "a calculated one from the Alexandria database"}, "ground_state": {"method": "r²SCAN+rVV10", "program": "our DFT code", "energy_above_hull_meV_per_atom": 6, "magnetic_order": "none"}, "notes_on_the_results": {"notes": ["Aligned by the mean electrostatic potential, HSE06's valence-band top lies 0.14 eV below r²SCAN+rVV10's, and its conduction-band bottom 0.05 eV below r²SCAN+rVV10's, whose gap is 1.28 eV with the supercell's settings. These values leave out spin–orbit coupling, which narrows the ground state's gap by 0.28 eV. Unless it is said below, a deep level stays put while those edges move, so its depth changes by that edge's shift.", "At a charge of −1, it has 6 Ca at 2.51 to 2.58 Å, where As had 6 Ca at 2.84 to 2.88 Å. At a charge of 0, with one unpaired electron and 68% of the atoms' spin on one C, it has 6 Ca at 2.55 to 2.67 Å, where As had 6 Ca at 2.84 to 2.88 Å. At a charge of +1, with two unpaired electrons and 48% of the atoms' spin on one C, it has 6 Ca at 2.57 to 2.69 Å, where As had 6 Ca at 2.84 to 2.88 Å.", "These energies put the crystal 6 meV per atom above its competing phases of other formulas, which is within the functional's error, so it is taken as level with them, which narrows the chemical potentials' range or fixes them.", "At a charge of 0 the defect can capture an electron from the conduction-band bottom, which frees 0.74 eV. The atoms then move, by 3.6 amu^½ Å in mass-weighted distance, and give 0.31 eV to phonons, so the emission peaks at 0.42 eV. Of that relaxation, 0.10 eV is the correction for the cell's size, mostly for the ions' polarisation beyond it. The motion and its forces are only those within the cell. By the forces that set off that motion, the phonons' mean energy is 24 meV, and so the Huang–Rhys factor is 13. That makes the band 0.20 eV wide at half its height in the cold, and 0.31 eV at 300 K. The two states' parabolas cross 0.14 eV up, which is the classical barrier to capture without light. Any error in HSE06's gap passes into these energies. Stiff modes rule the phonons' mean energy, so the Huang–Rhys factor is a lower bound. In our tests in GaN, this method's emission peaks were 0.15 to 0.9 eV too low.", "At a charge of +1 at least one starting structure didn't settle, or rearranged the whole cell, and is left out.", "The level (+1/0) lies inside r²SCAN's own valence band, and would leave the gap if it moved with that edge to HSE06's. The level (+1/0) lies so near the valence-band top that the charge +1 may not be stable. Each charge's spin was chosen at a k-point that splits degenerate levels, and in PBEsol unless another came close there, so a higher one may be the true one. Only the nearest neighbours are listed, so longer bonds may be left out."]}, "run_times": {"this_property": ["Our DFT code, r²SCAN single point (20 atoms, 18 k-points): 19 s on 4 vCPUs (AMD EPYC).", "Our DFT code, r²SCAN single point (20 atoms, 72 k-points): 20 s on 16 vCPUs (AMD EPYC).", "Our DFT code, r²SCAN single point with band energies (20 atoms, 18 k-points, bands at 53 k-points): 23 s on 16 vCPUs (AMD EPYC).", "Our DFT code, r²SCAN single point with band energies (20 atoms, 18 k-points, bands at 5 k-points): 26 s on 4 vCPUs (AMD EPYC).", "Our DFT code, HSE06 single point (20 atoms, 24 k-points): 3.4 min on 32 vCPUs (Intel Xeon).", "Our DFT code, r²SCAN single point with band energies (20 atoms, 36 k-points, bands at 4 k-points): 7 s on 16 vCPUs (AMD EPYC).", "Our DFT code, r²SCAN DFPT Γ-point phonons, permittivity and Born charges with their ground state (20 atoms, 36 k-points, further k-points of its own for the field's response): 4.8 min on 16 vCPUs (Intel Xeon).", "pydefect, finite-size charge corrections, 17 runs: 2 to 4 s each on 4 vCPUs, summing to 38 s.", "Its runs, timed or not, include those on the perfect crystal, and any on an element, but not those behind its hull of competing phases."]}}